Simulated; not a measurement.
{"material": "amorphous Zn₃₅In₂₆Si₂₆Hf₁₃ oxide", "nominal_atomic_percent": {"Hf": 5.16, "In": 10.32, "O": 60.32, "Si": 10.32, "Zn": 13.89}, "how_its_cells_were_made": "The learned potential PET-MAD-S 1.6 cooled 6 melts of about 97 atoms (starting temperature 3400 to 4300 K) at 76 to 94 K/ps, with its pressure corrected to DFT's, to 45% of their starting temperature, and then to 300 K in a few ps. VASP, in r²SCAN+rVV10 without spin, then relaxed each glass's atoms and volume at 0 K. Springs kept the hot anions from pairing. So fast a quench leaves more disorder than a real glass has, and the composition may really crystallise or unmix.", "cell": "Number 6 of 6. One cell's values scatter about the glass's.", "atoms_in_the_cell": {"Hf": 5, "In": 10, "O": 58, "Si": 10, "Zn": 13}, "structure": {"method": "A learned potential's quench, last relaxed in r²SCAN+rVV10 by our DFT code.", "cubic_cell_side_angstrom": 10.687, "positions_angstrom": {"Hf": [[5.07, 4.48, 3.6], [7.15, 5.15, 0.89], [3.18, 5.09, 1.25], [1.33, 3.28, 3.55], [5.55, 4.84, 8.82]], "In": [[10.48, 0.52, 1.55], [5.13, 6.61, 6.08], [1.9, 8.19, 1.4], [8.4, 8.24, 1.56], [0.3, 3.24, 7.14], [0.55, 0.68, 5.2], [5.33, 9.44, 7.96], [8.36, 2.75, 9.61], [9.66, 5.87, 9.48], [3.54, 10.46, 10.39]], "O": [[4.33, 4.72, 5.48], [6.19, 0.14, 0.42], [5.03, 8.67, 6.16], [6.02, 6.38, 10.2], [4.08, 4.48, 10.19], [10.27, 3.66, 2.61], [5.34, 5.04, 1.7], [9.51, 2.06, 8.08], [10.46, 9.13, 1.8], [3.66, 7.05, 0.59], [7.17, 10.33, 8.54], [7.78, 4.91, 2.94], [5.01, 0.43, 3.45], [3.87, 1.73, 0.15], [2.23, 8.45, 7.7], [3.59, 6.2, 3.15], [8.8, 7.29, 3.42], [3.38, 3.67, 2.9], [9.02, 1.19, 2.91], [7.61, 9.68, 2.86], [7.64, 4.76, 9.62], [1.45, 3.31, 9.07], [2.44, 10.41, 5.06], [8.68, 0.8, 10.52], [2.91, 6.96, 5.56], [0.06, 2.7, 5.11], [7.32, 0.64, 4.87], [4.15, 3.36, 7.65], [8.68, 5.76, 5.42], [8.11, 8.95, 10.36], [9.67, 10.01, 4.64], [9.52, 4.79, 7.64], [6.09, 8.0, 1.47], [4.04, 0.35, 8.31], [10.48, 9.46, 8.45], [4.86, 8.8, 9.85], [6.75, 5.31, 7.1], [8.53, 7.09, 7.86], [1.72, 3.59, 1.04], [5.09, 1.17, 6.0], [1.52, 7.85, 3.57], [10.07, 3.94, 10.49], [1.35, 5.22, 4.13], [7.31, 3.11, 1.0], [1.74, 9.26, 10.18], [1.37, 6.19, 1.23], [4.35, 6.22, 7.97], [6.09, 2.78, 4.0], [1.27, 1.16, 3.05], [1.2, 1.11, 7.18], [2.73, 2.65, 5.39], [6.24, 2.71, 9.13], [3.36, 9.72, 1.71], [6.29, 6.28, 4.35], [8.94, 6.31, 0.78], [0.58, 1.45, 10.6], [1.95, 4.67, 6.88], [0.69, 6.98, 9.06]], "Si": [[3.25, 3.85, 6.34], [5.83, 1.27, 4.57], [5.14, 7.57, 0.21], [8.38, 0.0, 3.84], [2.32, 6.5, 4.11], [7.48, 10.45, 10.2], [8.33, 5.71, 6.99], [1.09, 8.55, 8.84], [0.78, 3.09, 10.52], [7.89, 6.1, 4.06]], "Zn": [[2.99, 8.85, 5.91], [3.03, 0.23, 3.22], [5.72, 2.1, 0.41], [10.47, 5.28, 1.7], [5.49, 1.75, 7.74], [0.02, 0.7, 8.72], [8.65, 8.88, 8.4], [10.4, 8.4, 3.74], [3.09, 0.94, 6.56], [5.65, 9.8, 2.18], [2.4, 6.41, 7.66], [8.45, 3.02, 2.71], [3.29, 2.85, 9.41]]}}, "density": {"method": "The volume that VASP's r²SCAN+rVV10 gave after the learned potential's quench.", "known_error": "It was 4% from the measured density (root mean square) in 45 oxide glasses and dense films.", "g_per_cm3": 5.58}, "thermal_conductivity": {"method": "Calculated by the harmonic theory of Allen and Feldman, in r²SCAN+rVV10 without spin, by our plane-wave PAW DFT code. That relaxed the cell's atoms again at its volume, to 0.003 eV/Å, and found its force constants by perturbation theory, at 500 eV and Γ. They were interpolated to 4×4×4 wavevectors, with the long-ranged forces of the Born charges. A mode's diffusivity sums its couplings to the others by the heat flux, and we gave that sum's delta function a Gaussian's standard deviation of 1.2 meV, which is four spacings of the lower half of the modes. The modes have Bose–Einstein statistics, and the structure is frozen at every temperature. Anharmonicity, the long free paths of sound waves, any electrons' heat and a film's interfaces are left out.", "known_error": "It usually reads low, and it failed its check on films. For about 55 bulk oxide glasses at room temperature, it gave a median 0.8 of the measured value, and 0.65 to 1.1 for eight in ten. About a quarter of those were measured as diffusivities, which we multiplied by our own heat capacities. For 19 oxide and nitride films the median was 0.8 too, but that range was 0.5 to 1.6, and it predicted the changes between one laboratory's films no better than assuming none. In–Zn and In–Ga–Zn oxides read 0.45 to 0.75, and no oxide of Hf or Zr could be checked. Other temperatures are nearly unchecked, and the cold values can be much lower still, as Si₃N₄'s was at 100 K.", "at_300_k_w_per_m_k": 0.625, "along_x_y_and_z_at_300_k_w_per_m_k": [0.593, 0.659, 0.622], "by_temperature_w_per_m_k": {"100 K": 0.356, "150 K": 0.464, "200 K": 0.537, "250 K": 0.588, "300 K": 0.625, "400 K": 0.673, "500 K": 0.701, "600 K": 0.719}}, "dielectric_response": {"method": "Perturbation theory in r²SCAN+rVV10 by our DFT code, on a shifted 2×2×2 mesh, with the ions' part from the harmonic modes at Γ. One soft mode can dominate that part in a cell.", "known_error": "These weren't themselves checked against measurements. In 356 oxide cells both constants were a median 2% above those of a method in VASP, whose static constant erred by about 25% against measured oxides. That one was 1.6 to 1.8 times too high for five of nine films with much La or Zr, and only 0.4 to 0.6 of the four highest measured constants, those of Nb₂O₅, SrTa₂O₆, LaLuO₃ and a bismuth borate.", "electronic_dielectric_constant": 3.51, "static_dielectric_constant": 10.8, "mean_born_charges_e": {"Hf": 4.73, "In": 3.18, "O": -2.0, "Si": 3.3, "Zn": 2.12}}, "run_times": ["r²SCAN+rVV10 relaxation, perturbation theory with a field and Allen–Feldman sums in our DFT code (96 atoms): 622 s on 16 vCPUs (AMD EPYC)."]}